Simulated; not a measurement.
{"formula": "CaSn(BO3)2", "space_group": "R-3", "property": "surface energy and band edges", "of": {"face": "(1 0 -1 4)", "termination": "O, with O at 0.27 Å and B at 0.83 Å beneath it as cut"}, "method": {"name": "r²SCAN on a slab, with HSE06 for the band edges that are marked so", "program": "dft", "known_error": "In our tests on ten faces, ionisation energies were on average 0.4 eV off in HSE06 and 0.8 in r²SCAN, and up to 1.1 and 1.7 too low (MgO), and seven faces' affinities 0.3 and 0.4 eV off on average, and up to 0.9 and 1.2; the surface energy is untested."}, "notes": ["The band edges are the crystal's own, and leave out the face's states in the gap.", "The cut breaks 5.3 Ca–O (2.37 Å) and 5.3 Sn–O (2.06 Å) bonds per nm², for the two new faces together.", "The slab is bare and stoichiometric. A learned potential (PET-OMat) chose its cut and starting positions, from which r²SCAN relaxed it, with its middle held. A reconstruction may have been missed.", "The values leave out spin–orbit coupling.", "The remaining notes are on the crystal's structure and ground state.", "The gap in r²SCAN is typically 20 to 30% too narrow, by our tests."], "values": {"surface_energy_J_per_m2": 0.95, "ionisation_energy_eV": 7.44, "electron_affinity_eV": 2.71, "ionisation_energy_hse06_eV": 8.28, "electron_affinity_hse06_eV": 2.4, "gap_at_face_eV": 3.39, "filled_surface_states_above_valence_top_eV": 0.81, "empty_surface_states_below_conduction_bottom_eV": 0.52, "tensile_surface_stress_averaged_over_directions_N_per_m": 1.4, "outer_atoms_move_out_from_slab_middle_A": {"O": -0.23}}, "structure": {"cell": {"a": 4.868, "c": 16.104}, "sites": [["Ca", "3a", 0, 0, 0], ["Sn", "3b", 0, 0, 0.5], ["B", "6c", 0, 0, 0.2396], ["O", "18f", 0.0292, 0.7331, 0.2419]], "relaxed_in": "r²SCAN", "starting_structure": "a measured one from the Crystallography Open Database", "slab": {"atoms": 60, "thickness_A": 17.5, "surface_cell": {"a": 4.87, "b": 7.77, "gamma": 90.0}}}, "ground_state": {"method": "r²SCAN", "program": "dft", "energy_above_hull_meV_per_atom": 0, "magnetic_order": "none"}, "run_times": {"this_property": ["The learned potential PET-OMat, first guess at the structure, which DFT may not use (10 atoms): 20 s on 4 vCPUs (AMD EPYC).", "The learned potential PET-OMat, screening and relaxations of candidate slabs, 3 runs (at most 128 atoms): from 67 s (1 face) to 10 min (14 faces) on 16 vCPUs, summing to 13 min.", "r²SCAN relaxation in a fixed cell (30 atoms, 12 k-points, cell with vacuum, 7 steps): 27 s on 4 vCPUs (Intel Xeon 6975P-C).", "r²SCAN single point, 3 runs: from 10 s (10 atoms, 140 k-points) to 20 s (30 atoms, 20 k-points, cell with vacuum) on 4 vCPUs (Intel Xeon), summing to 40 s.", "r²SCAN relaxation in a fixed cell, 5 runs (cell with vacuum): from 36 s (60 atoms, 12 k-points, 6 steps) to 48 s (60 atoms, 8 k-points, 5 steps) on 16 vCPUs (Intel Xeon), summing to 3.4 min.", "r²SCAN single point, 7 runs: from 4 s (20 atoms, 75 k-points) to 67 s (80 atoms, 15 k-points, cell with vacuum) on 16 vCPUs, summing to 3.2 min.", "r²SCAN single point, 2 runs (6 k-points, cell with vacuum): 28 s (30 atoms) and 53 s (40 atoms) on 4 vCPUs (Intel Xeon).", "r²SCAN single point with band energies, 3 runs (bands at 29 k-points, cell with vacuum): from 99 s (60 atoms, 15 k-points) to 2.6 min (80 atoms, 15 k-points) on 16 vCPUs (Intel Xeon), summing to 6.2 min.", "r²SCAN single point with band energies, 2 runs (10 atoms, bands at 1 k-point): 10 s (81 k-points) and 11 s (4×4×4 k-mesh) on 4 vCPUs (Intel Xeon).", "HSE06 single point (10 atoms, 4×4×4 k-mesh): 6 s on 16 vCPUs (AMD EPYC).", "HSE06 single point, 3 runs (6 k-points, cell with vacuum): from 60 s (30 atoms) to 2.1 min (40 atoms) on 16 vCPUs (Intel Xeon), summing to 4.5 min.", "Together these used 8.3 vCPU-hours.", "These runs were for 3 cuts of its faces together."]}}